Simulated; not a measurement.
{"formula": "TiFeRuSi", "space_group": "F-43m", "property": "elastic stiffness", "method": {"name": "r²SCAN, from the stresses under strains of about 1% with the atoms relaxed, at 0 K", "program": "dft", "known_error": "In our tests of r²SCAN on semiconductors and insulators without moments, the bulk modulus was typically 6% from the measured one (167 crystals), and the shear modulus 4%, mostly too high (57)."}, "notes": ["The constants are the independent ones, in Voigt's notation.", "The first three moduli are a polycrystal's, as Hill's means of Reuss's and Voigt's bounds, and they give the sound speeds and the Debye temperature. The hydrostatic bulk modulus is a single crystal's, in the limit of zero pressure. The minimum conductivity is Cahill's estimate of what vibrations alone would carry in the same solid fully disordered, at high temperature, and isn't the crystal's.", "An elastically stable crystal can still have unstable vibrations.", "The remaining notes are on the crystal's structure and ground state.", "r²SCAN puts the magnetic metals Cr, Fe and Co too low in energy beside many of their compounds, so one that has been made can seem unstable, most of all where that element is among its competing phases.", "In an intermetallic compound, boride, carbide or silicide of a transition metal, the gap in r²SCAN can be too wide as well as too narrow."], "values": {"bulk_modulus_GPa": 254, "shear_modulus_GPa": 149, "young_modulus_GPa": 373, "poisson_ratio": 0.26, "elastically_stable": true, "elastic_constants_GPa": {"C11": 472, "C12": 145, "C44": 139}, "density_g_per_cm3": 7.84, "hydrostatic_bulk_modulus_GPa": 254, "bulk_modulus_bounds_GPa": [254, 254], "shear_modulus_bounds_GPa": [148, 149], "universal_anisotropy_index": 0.03, "bulk_over_shear_modulus": 1.71, "young_moduli_along_x_y_z_GPa": [404, 404, 404], "linear_compressibilities_along_x_y_z_per_TPa": [1.31, 1.31, 1.31], "longitudinal_sound_speed_km_per_s": 7.6, "transverse_sound_speed_km_per_s": 4.35, "mean_sound_speed_km_per_s": 4.83, "debye_temperature_K": 623, "minimum_lattice_thermal_conductivity_W_per_m_K": 1.7}, "structure": {"cell": {"a": 5.821}, "sites": [["Ti", "4a", 0, 0, 0], ["Fe", "4c", 0.25, 0.25, 0.25], ["Ru", "4d", 0.75, 0.75, 0.75], ["Si", "4b", 0.5, 0.5, 0.5]], "relaxed_in": "r²SCAN", "starting_structure": "a calculated one from the Open Quantum Materials Database"}, "ground_state": {"method": "r²SCAN", "program": "dft", "energy_above_hull_meV_per_atom": 39, "magnetic_order": "none"}, "run_times": {"this_property": ["r²SCAN relaxation in a fixed cell for the elastic constants, 2 runs (4 atoms, 1,024 k-points, 3 steps): 20 to 21 s each on 4 vCPUs (AMD EPYC)."]}}